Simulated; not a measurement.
{"formula": "HfGeO4", "space_group": "I4_1/a", "property": "point defect", "of": {"defect": "Ge on Hf's site"}, "method": {"name": "HSE06 supercell at one k-point, with the atoms relaxed from where r²SCAN left them after a search in PBEsol, and corrected for its size, with r²SCAN's changes of energy in a larger supercell of 192 atoms", "program": "VASP 6.6.1, with our DFT code for the band gap and the permittivities, and pydefect 0.10.1 for the correction", "known_error": "This sort of defect wasn't checked systematically, but donors' levels deeper than 0.1 eV were 0.3 eV from measured ones on average, and anion vacancies' 0.5 eV; it binds localised holes less deeply than our study in r²SCAN, by up to 2 eV in the widest gaps; those tests had no larger supercell and no relaxation in the hybrid."}, "notes": ["Charges from +4 to −2 were calculated, in a supercell of 96 atoms whose images lie 9.7 Å apart. There, at one mean-value k-point, away from Γ, VASP relaxed 37 defect structures with PBEsol, and then, with r²SCAN, the best at each charge that the defect held. A relaxation stops, often at its first step in the second functional, once it is predicted to gain under 4 meV more in the first or 8 meV in the second, and that gain is counted. One that runs out of steps may have up to 50 meV left. The size correction (after Kumagai and Oba) uses a static permittivity of 13.9 to 17.3 by axis.", "An electron that might trap itself beside it wasn't sought. This Ge has no valence electron left to give once the defect's charge is 0, so at +2 and +4 the further holes are on the host's atoms. Only the nearest neighbours are listed, so longer bonds may be left out.", "The remaining notes are on the crystal's structure and ground state.", "The gap in r²SCAN is typically 20 to 30% too narrow, by our tests."], "caution": "Some of these results are doubtful; see the notes after them.", "values": {"host_band_gap_eV": 6.24, "stable_charges": [4, 2, 0, -2], "transition_levels": [{"charges": "+4/+2", "above_valence_band_eV": 0.96, "below_conduction_band_eV": 5.28}, {"charges": "+2/0", "above_valence_band_eV": 0.99, "below_conduction_band_eV": 5.25}, {"charges": "0/-2", "above_valence_band_eV": 3.72, "below_conduction_band_eV": 2.53}]}, "structure": {"origin_choice": 2, "cell": {"a": 4.854, "c": 10.52}, "sites": [["Hf", "4a", 0, 0.25, 0.125], ["Ge", "4b", 0, 0.25, 0.625], ["O", "16f", 0.1725, 0.0183, 0.2933]], "relaxed_in": "r²SCAN", "starting_structure": "a measured one from the Crystallography Open Database"}, "ground_state": {"method": "r²SCAN", "program": "our DFT code", "energy_above_hull_meV_per_atom": 0, "magnetic_order": "none"}, "notes_on_the_results": {"notes": ["VASP then relaxed the perfect cell and eight of the defect's structures in HSE06, on the same lattice. The perfect cell's atoms hardly moved. The valence-band top is the perfect cell's highest level, moved by r²SCAN's step from its k-point to the true top. The gap of 6.24 eV is HSE06's by our DFT code on r²SCAN's structure, plus the 0.03 eV by which relaxing widened it at the cell's k-point. These values leave out spin–orbit coupling, which hardly changes the ground state's gap.", "With r²SCAN, VASP also relaxed the states that are stable or nearly so in a larger supercell, of 192 atoms whose images lie 13.7 Å apart, and corrected them likewise. That changed their energies by +0.34 eV at +4, +0.22 eV at +3, +0.12 eV at +2, −0.03 eV at +1, −0.01 eV at 0, +0.02 eV at −1 and +0.07 eV at −2. HSE06 wasn't run in that cell, and its energies at those charges are given the same changes. A still larger cell might move a level by up to as much again, either way.", "As the Fermi level rises through the gap, the defect's charge goes from +4 to +2, then 0, then −2. (+4/+2) lies 0.96 eV above the valence-band top and 5.28 eV below the conduction-band bottom. It takes more than one electron at once (negative U), and there the charge +3 lies 0.22 eV higher. (+2/0) lies 0.99 eV above the valence-band top and 5.25 eV below the conduction-band bottom. It takes more than one electron at once (negative U), and there the charge +1 lies 0.31 eV higher. (0/−2) lies 3.72 eV above the valence-band top and 2.53 eV below the conduction-band bottom. It takes more than one electron at once (negative U), and there the charge −1 lies 0.25 eV higher.", "Counting from the valence-band top, the study from r²SCAN's energies, in HSE06's gap of 6.21 eV on r²SCAN's structure, has (+4/+3) at 0.75 eV; (+3/+1) at 0.79 eV; (+1/0) at 0.91 eV; (0/−2) at 3.77 eV. That study's energy at a charge of +1 isn't plain r²SCAN's, whose self-interaction tends to spread a carrier. The trapped hole's energy is taken from its orbital, as calculated in the same structure without that carrier.", "At a charge of 0, it has 6 O at 1.93 to 2.04 Å, where Hf had 8 O at 2.13 to 2.26 Å (of which 2 O are now 2.64 Å away), and lies 0.3 Å off the site. At a charge of −2, it has 8 O at 2.31 to 2.38 Å, where Hf had 8 O at 2.13 to 2.26 Å. At a charge of +2, it has 6 O at 1.87 to 1.98 Å, where Hf had 8 O at 2.13 to 2.26 Å (of which 2 O are now 2.77 to 2.96 Å away), and lies 0.5 Å off the site, and one O atom has moved 1.4 Å off its site, and two O have formed a bond of 1.45 Å. At a charge of +4, it has 6 O at 1.83 to 2.03 Å, where Hf had 8 O at 2.13 to 2.26 Å (of which 2 O are now 2.75 to 2.80 Å away), and lies 0.6 Å off the site, and one O atom has moved 1.3 Å off its site, and two O have formed a bond of 1.40 Å.", "The defect's own relaxation in HSE06 gained 0.08 eV at +4, 0.08 eV at +3, 0.07 eV at +2, 0.02 eV at +1, 0.02 eV at 0, 0.01 eV at −1 and 0.02 eV at −2. With self-interaction taken out, the study in r²SCAN traps a hole 0.91 eV from the valence-band top, at a charge of +1. Methods can differ by half an eV or more on such a carrier, even on one structure.", "The following capture's numbers are only for information, and aren't settled, since one of its two states isn't counted as stable. At a charge of −2 the defect can capture a hole from the valence-band top, which frees 3.46 eV. The atoms then move, by 2.4 amu^½ Å in mass-weighted distance, and give 1.25 eV to phonons, so the emission peaks at 2.21 eV. Of that relaxation, 0.31 eV is the correction for the cell's size, mostly for the ions' polarisation beyond it. The motion and its forces are only those within the cell. By the forces that set off that motion, the phonons' mean energy is 57 meV, and so the Huang–Rhys factor is 22. That makes the band 0.63 eV wide at half its height in the cold, and 0.70 eV at 300 K. The two states' parabolas cross 0.98 eV up, which is the classical barrier to capture without light. Any error in HSE06's gap passes into these energies. This capture is at the level (−1/−2), 3.46 eV above the valence-band top and 2.78 eV below the conduction-band bottom. That isn't among the levels above, since the state at a charge of −1 misses being stable by 0.25 eV where it comes nearest. In that state, with one unpaired electron and 42% of the atoms' spin on one Ge, it has 8 O at 2.14 to 2.33 Å, where Hf had 8 O at 2.13 to 2.26 Å.", "In the study in r²SCAN, but for the move of the valence-band top to HSE06's, the last hole at a charge of +4 and +2 is bound hardly more deeply, if at all, than one that traps itself in the perfect crystal, which gains 0.50 eV with its self-interaction avoided. So it may belong or pass to the host, and those charges may not be stable. HSE06 often makes so wide a gap too narrow, by a few tenths of an eV or, in the widest, by over 2 eV, so levels may lie further from one edge or both than is given, and one just inside the true gap may be missed."]}, "run_times": {"this_property": ["Our DFT code, r²SCAN single point (12 atoms, 75 k-points): 5 s on 4 vCPUs (Intel Xeon 6975P-C).", "Our DFT code, HSE06 single point with band energies (12 atoms, 4×4×4 k-mesh, bands at 2 k-points): 31 s on 16 vCPUs (AMD EPYC).", "Our DFT code, r²SCAN single point with band energies (12 atoms, 147 k-points, bands at 4 k-points): 5 s on 4 vCPUs (Intel Xeon 6975P-C).", "Our DFT code, r²SCAN DFPT Γ-point phonons, permittivity and Born charges with their ground state (12 atoms, 75 k-points, further k-points of its own for the field's response): 48 s on 4 vCPUs (Intel Xeon 6975P-C).", "pydefect, finite-size charge corrections, 65 runs: 1 to 8 s each on 4 vCPUs, summing to 3.0 min.", "Its runs, timed or not, include those on the perfect crystal, and the semilocal search for the defect's structures."]}}